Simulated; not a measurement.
{"film": "amorphous Ga–Zn oxide (Ga:Zn = 1:2)", "defect": "an oxygen vacancy", "method": "Plane-wave PAW DFT in VASP 6.6.1, with the potentials In_d, Ga_d_GW, Zn, O and H, at 450 eV, in a periodic amorphous cell of about 72 metal atoms, made self-consistent at the one k-point (¼, ¼, ¼). Each run begins with a rough one in PBEsol, which in a charged cell gives a BRMIX warning, as it starts from neutral atoms. Every run is a single point at a structure that r²SCAN relaxed in our DFT code, in a cell that a learned potential had quenched. A defect's structure is a minimum from a search about one site. It needn't be the lowest there, nor its charge the stable one. The cell has one defect for about 100 O, and a uniform background cancels any charge. Its O are matched to the perfect film's by the least movement, which also names any vacant site, and a distance from the defect is from the nearest of that site and its H. The O K edge is the absorption of X-rays by one O's 1s electron, in the dipole approximation, as the mean of three polarisations. The cell is made self-consistent, without spin, with a whole 1s electron or half of one taken from that O and from the cell, in the meta-GGA r²SCAN or LAK. With that density held, the empty levels are found at four special k-points. A line's energy is its level, plus the cost in total energy of the whole hole in the same functional, plus one constant for each method, which puts crystalline ZnO's highest peak at 537.6 eV, the median of seven published spectra, which span 1.1 eV. Lines are Gaussians, 1 eV wide at half height, and there are no vibrations or excitations of a second electron. Everything is for 528 to 548 eV. The edge is where the cross-section first reaches 0.25 Mb, the mean energy is weighted by it, and a peak is a maximum that stands out by 3% of the highest. An initial-state shift is the depth of r²SCAN's 1s level with no hole, less the mean in the perfect cell. For that, the levels of the half of the atoms that lie furthest from the defect are aligned with the perfect cell's. The O is the hydroxyl's, or at a vacancy the one within 4 Å whose level the vacancy changes most, up or down. It's compared with the O at the same site of the perfect film. A film's spectrum would be the mean over all its O. In, Ga and Zn count as bonded to O within 2.65, 2.35 and 2.5 Å, and to H within 2.45, 2.2 and 2.25, and H to O within 1.3.", "film's_making": "The film is modelled by 7 cubic, periodic and stoichiometric cells of 156 atoms, with no surface and no hydrogen of their own. A learned potential cooled each from a melt, at 30 K/ps from 1,900 to 700 K, at no pressure. Most compositions were cooled more slowly, but those like this one then tend to crystallise. 1 more of this film's cells was dropped for beginning to crystallise. r²SCAN relaxed the cells to zero pressure, though a cube keeps a shear stress of about 1 GPa, and aged them: it put a vacancy (neutral, and +2) or a proton at each O, or a hydride beside each metal atom, relaxed, undid that and relaxed again, and kept any form that was over 0.04 eV lower with no O–O or metal–metal bond. A wider search can still find lower ones. A sputtered or ALD film isn't made so, and its structure may differ.", "known_errors": "At three sites in r²SCAN with a whole hole, a 3×3×3 mesh in place of the four k-points changed the cross-section by 1% on average, and moved the edge and peaks by at most 0.1 eV, though a faint peak can come or go. No larger cell was tried, and no second code has repeated a spectrum.", "lab_check": "Six measured peaks of crystalline β-Ga₂O₃, In₂O₃ and Mg(OH)₂ were compared with our nearest ones. On the scale that we had fixed beforehand, from the highest peaks of ZnO and MgO, r²SCAN's with a whole hole were 1.0 eV off on average, or 30% of the peaks' spacing, which misses our bar of 15%. That matched different peaks of MgO, so after seeing the spectra we set the scale here on ZnO alone. On it the miss is 0.5 eV (15%) with a whole hole in either functional, which is no fresh test. Half a hole does as well on the oxides, but gives no separate first peak in the hydroxide. The heights weren't checked, and we found no measured spectrum of a film like these or of a defect.", "series": "O K edges: oxygen vacancies in amorphous Ga–Zn oxide (Ga:Zn = 1:2)", "cell": {"name": "cell 1, site 108", "atoms_with_no_defect": "Ga24 Zn48 O84", "side_Å": 12.56, "film's_density_g/cm³": 5.14}, "charge": "0", "metals_about_the_vacant_site_in_the_perfect_film": "GaZn2", "atoms_within_4_Å_of_the_defect_or_described_below,_by_their_numbers_in_this_cell,_xyz_in_Å": "the vacant site: 0.00 0.00 0.00; Ga 6: -1.43 -0.31 -0.19; Zn 24: 0.41 1.39 -0.74; Zn 52: 1.79 -0.78 -0.52; O 154: -2.01 0.72 1.44; O 112: 1.85 0.56 -1.96; O 127: -2.01 -1.96 0.55; O 100: 1.97 2.26 0.26; Ga 22: -0.83 0.59 2.90; O 80: -1.07 -2.25 -2.05; O 131: -0.61 3.15 0.77; O 147: -2.89 0.02 -1.60; O 110: 0.73 1.53 2.89; O 138: 1.89 -2.48 -1.33; O 139: -0.53 -1.26 3.11; O 142: 3.36 -0.35 0.58; O 84: -0.21 2.84 -1.95; O 79: 1.44 -2.76 1.65; Zn 37: -0.57 -3.27 1.28; Ga 12: -2.36 2.49 0.98; O 130: -0.52 0.49 -3.68; Zn 36: -1.76 -0.92 -3.20; Zn 41: 1.10 3.15 1.80; Ga 18: 1.27 0.05 -3.64; Ga 19: 3.55 1.54 0.94", "O": "atom 112", "is": "the most changed O within 4 Å", "neighbours_(and_how_many_O_each_metal_has)": "Ga at 1.85 Å (4 O), Zn at 1.97 Å (3 O), Zn at 2.06 Å (3 O), Zn at 2.09 Å (5 O)", "from_the_defect_Å": 2.75, "in_the_perfect_film": "Ga at 1.84 Å (4 O), Zn at 2.03 Å (5 O), Zn at 2.04 Å (5 O), Zn at 2.04 Å (4 O)", "moved_from_there_Å": 0.08, "initial-state_shift_in_r²SCAN_eV": -0.2, "of_which_the_change_from_the_perfect_film_eV": 0.25, "absorption_in_the_perfect_film": {"cross-section_in_Mb_at_every_0.5_eV_from_528_eV": {"r²SCAN, whole hole": "0.00 0.00 0.00 0.00 0.00 0.00 0.02 0.07 0.15 0.26 0.42 0.63 0.77 0.86 0.86 0.86 0.95 1.02 1.04 1.01 1.01 0.97 0.83 0.66 0.57 0.54 0.57 0.61 0.57 0.49 0.42 0.35 0.32 0.33 0.33 0.30 0.29 0.28 0.28 0.28 0.30", "r²SCAN, half a hole": "0.00 0.00 0.00 0.00 0.00 0.02 0.05 0.10 0.17 0.26 0.40 0.55 0.66 0.71 0.72 0.84 1.01 1.05 1.06 1.13 1.19 1.20 1.08 0.91 0.79 0.77 0.84 0.84 0.75 0.66 0.56 0.47 0.43 0.42 0.38 0.35 0.34 0.33 0.33 0.34 0.36", "LAK, whole hole": "0.00 0.00 0.00 0.00 0.00 0.01 0.03 0.08 0.16 0.26 0.42 0.61 0.75 0.83 0.84 0.84 0.91 0.98 1.01 0.99 0.98 0.93 0.81 0.64 0.54 0.52 0.55 0.59 0.54 0.46 0.40 0.35 0.32 0.32 0.31 0.29 0.28 0.27 0.27 0.28 0.29"}, "peaks_in_eV_(and_Mb)": {"r²SCAN, whole hole": "536.9 (1.04), 541.5 (0.61)", "r²SCAN, half a hole": "538.3 (1.21), 541.2 (0.86)", "LAK, whole hole": "537.0 (1.01), 541.5 (0.59)"}, "edge_eV": {"r²SCAN, whole hole": 532.47, "r²SCAN, half a hole": 532.46, "LAK, whole hole": 532.45}, "mean_energy_eV": {"r²SCAN, whole hole": 538.71, "r²SCAN, half a hole": 539.14, "LAK, whole hole": 538.69}}, "absorption_with_the_defect": {"cross-section_in_Mb_at_every_0.5_eV_from_528_eV": {"r²SCAN, whole hole": "0.00 0.00 0.00 0.00 0.00 0.01 0.03 0.12 0.27 0.37 0.47 0.61 0.69 0.75 0.83 0.89 0.93 0.96 0.96 0.94 0.90 0.86 0.79 0.68 0.58 0.52 0.53 0.56 0.57 0.56 0.49 0.41 0.35 0.30 0.28 0.28 0.29 0.29 0.30 0.30 0.31", "r²SCAN, half a hole": "0.00 0.00 0.00 0.00 0.01 0.03 0.09 0.20 0.30 0.37 0.46 0.55 0.62 0.68 0.77 0.89 1.00 1.03 1.07 1.06 1.03 1.04 1.02 0.90 0.78 0.72 0.73 0.73 0.75 0.74 0.64 0.53 0.42 0.36 0.34 0.35 0.35 0.35 0.34 0.35 0.38", "LAK, whole hole": "0.00 0.00 0.00 0.00 0.00 0.01 0.05 0.14 0.27 0.35 0.45 0.58 0.67 0.75 0.83 0.88 0.89 0.91 0.92 0.90 0.88 0.84 0.77 0.67 0.56 0.50 0.51 0.54 0.55 0.53 0.47 0.40 0.34 0.29 0.27 0.28 0.29 0.29 0.29 0.29 0.31"}, "peaks_in_eV_(and_Mb)": {"r²SCAN, whole hole": "536.6 (0.96), 542.0 (0.57)", "r²SCAN, half a hole": "537.2 (1.07), 542.2 (0.76)", "LAK, whole hole": "537.0 (0.92), 541.9 (0.55)"}, "edge_eV": {"r²SCAN, whole hole": 531.95, "r²SCAN, half a hole": 531.7, "LAK, whole hole": 531.9}, "mean_energy_eV": {"r²SCAN, whole hole": 538.7, "r²SCAN, half a hole": 539.01, "LAK, whole hole": 538.69}}, "change_from_the_perfect_film_eV": {"edge": {"r²SCAN, whole hole": -0.52, "r²SCAN, half a hole": -0.76, "LAK, whole hole": -0.55}, "mean energy": {"r²SCAN, whole hole": -0.01, "r²SCAN, half a hole": -0.13, "LAK, whole hole": 0.0}}, "run_times": ["r²SCAN ground state, with core levels and field gradients, in VASP, 2 runs (155 to 156 atoms): 458 to 595 s each on 16 vCPUs (AMD EPYC).", "r²SCAN single point with a core hole, and its absorption at that density, in VASP, 2 runs (155 to 156 atoms): 1,325 to 2,377 s each on 16 vCPUs (AMD EPYC, Intel Xeon).", "r²SCAN single point with half a core hole, and its absorption at that density, in VASP, 2 runs (155 to 156 atoms): 1,171 to 1,206 s each on 16 vCPUs (AMD EPYC, Intel Xeon).", "LAK single point with a core hole, and its absorption at that density, in VASP, 2 runs (155 to 156 atoms): 1,495 to 1,942 s each on 16 vCPUs (AMD EPYC, Intel Xeon).", "LAK ground state, with core levels and field gradients, in VASP, 2 runs (155 to 156 atoms): 656 to 1,001 s each on 16 vCPUs (AMD EPYC)."]}